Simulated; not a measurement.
{"formula": "CsAsO3", "space_group": "P2_1/c", "property": "spin–orbit splittings at the band edges", "method": {"name": "r²SCAN with spin–orbit coupling", "program": "dft", "known_error": "In our tests on 11 semiconductors with no atom heavier than tellurium, r²SCAN's split-off energies were typically 5% under the measured ones (in Carrier and Wei, arXiv:cond-mat/0403409), while its gaps are usually too narrow, and its spin splittings have had only one test against measurement (Sakano et al., arXiv:1205.3005)."}, "notes": ["The bands, and so the gap, were made self-consistent with spin–orbit coupling, with no atom moved.", "The crystal has an inversion, which with time reversal keeps every level twofold, so no band's spins are split.", "Coordinates of k are in the reciprocal axes of the conventional cell.", "The remaining notes are on the crystal's structure and ground state.", "The gap in r²SCAN is typically 20 to 30% too narrow, by our tests."], "structure": {"cell": {"a": 6.995, "b": 4.503, "c": 14.127, "beta": 113.14}, "sites": [["Cs", "4e", 0.1869, 0.145, 0.4072], ["As", "4e", 0.3595, 0.507, 0.6777], ["O", "4e", 0.1477, 0.1545, 0.1757], ["O", "4e", 0.3646, 0.6707, 0.5751], ["O", "4e", 0.4283, 0.7443, 0.2836]], "relaxed_in": "r²SCAN", "starting_structure": "a guess, made by putting other elements into another crystal's structure, and relaxing or resizing it with learned potentials"}, "values": {"r²SCAN_gap_without_the_coupling_eV": 4.38, "r²SCAN_gap_with_the_coupling_eV": 4.37, "valence_top_at": "near k = (0.5, 0.5, −0.17)", "conduction_bottom_at": "Γ", "valence_spin_splitting_meV": 0, "valence_spin_splitting_coefficient_α_eV_Å": 0, "conduction_spin_splitting_meV": 0, "conduction_spin_splitting_coefficient_α_eV_Å": 0}, "ground_state": {"method": "r²SCAN", "program": "dft", "energy_above_hull_meV_per_atom": 0, "magnetic_order": "none"}, "notes_on_the_results": {"notes": ["Without the coupling, neither edge is a threefold level that lies clear of the other bands, so no split-off energy is given."]}, "run_times": {"this_property": ["r²SCAN+SOC single point with band energies (20 atoms, 24 k-points, with a search for the band edges over many further k-points): 16 s on 16 vCPUs (Intel Xeon)."]}}